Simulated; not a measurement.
{"formula": "Y2Co2Ga", "space_group": "Immm", "property": "plasma frequency and Fermi velocity", "method": {"name": "r²SCAN", "program": "The DFT code and BoltzTraP2 26.3.1", "known_error": "In our tests on 28 metals, its plasma frequencies missed the measured ones by 13% in the median and were mostly too high, most of all in the magnets Fe and FeSn, at 1.7 and 2.6 times the measured."}, "notes": ["BoltzTraP2 interpolated the bands from 369 irreducible k-points. The sums over the Fermi surface are at 300 K, without spin–orbit coupling. The plasma frequency is Drude's, unscreened. All electrons are taken to have one mean free path λ, which isn't calculated. Correlations that make electrons heavier are left out.", "These are the figures of the magnetic order that is given, and can change much with that order.", "The remaining notes are on the crystal's structure and ground state.", "r²SCAN puts the magnetic metals Cr, Fe and Co too low in energy beside many of their compounds, so one that has been made can seem unstable, most of all where that element is among its competing phases.", "r²SCAN can give a metal moments that are too large, or that the real one lacks, and can choose the wrong order."], "values": {"plasma_frequency_eV": 3.28, "rms_fermi_velocity_1e5_m_per_s": 4.74, "resistivity_times_mean_free_path_1e-16_ohm_m2": 23.3, "lowest_plasma_frequency_eV": 2.59, "highest_plasma_frequency_eV": 4.32, "resistivity_times_mean_free_path_along_best_axis_1e-16_ohm_m2": 13.6, "resistivity_times_mean_free_path_along_worst_axis_1e-16_ohm_m2": 38.8, "spin_polarisation_of_current_percent": 46}, "structure": {"cell": {"a": 4.281, "b": 5.018, "c": 8.775}, "sites": [["Y", "4i", 0, 0, 0.3071], ["Co", "4g", 0, 0.2631, 0], ["Ga", "2b", 0, 0.5, 0.5]], "relaxed_in": "r²SCAN", "starting_structure": "a calculated one from the Materials Project"}, "ground_state": {"method": "r²SCAN", "program": "dft", "energy_above_hull_meV_per_atom": 70, "magnetic_order": "ferromagnetic"}, "notes_on_the_results": {"notes": ["The plasma frequency is 4.32 eV along a, 2.61 along b and 2.59 along c, with a root mean square of 3.28.", "The resistivity times λ is 13.6 × 10⁻¹⁶ Ω m² along a, 33.7 along c and 38.8 along b, with a harmonic mean of 23.3.", "The mean plasma frequency is 2.80 eV for the majority spin and 1.71 eV for the minority spin, which add in squares. In these sums the two spins have 0.21 and 0.13 states per eV and atom, with root-mean-square velocities of 5.17 and 3.98 × 10⁵ m/s. With one relaxation time, the current's spin polarisation is 46%, in favour of the majority spin."]}, "run_times": {"this_property": ["r²SCAN single point with band energies, 3 runs (5 atoms, 960 k-points, spin-polarised): from 13 s (bands at 130 k-points) to 32 s (bands at 320 k-points) on 16 vCPUs (Intel Xeon), summing to 60 s.", "BoltzTraP2, band interpolation and Boltzmann transport, 2 runs (5 atoms, 8 bands): 7 s (369 irreducible k-points) and 8 s (130 irreducible k-points) on 4 vCPUs (Intel Xeon).", "Together these used 17 vCPU-minutes."]}}